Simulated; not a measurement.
{"formula": "Sr5(O2)(PO4)3", "space_group": "P6_3/m", "property": "electric field gradients and quadrupole couplings", "method": {"name": "r²SCAN", "program": "dft", "known_error": "In our tests on 74 crystals, none a known magnet or with a U, 83 quadrupole couplings lay typically 10% from the measured ones, but small ones can be far off, and in four salts with nearly degenerate d orbitals Fe's Mössbauer splittings were mostly 1.6 to 3 times too large."}, "notes": ["The gradients are for atoms at rest. Vzz is the tensor's principal value of largest size. A coupling is the size of eQVzz/h, for the isotope's tabulated quadrupole moment Q (Stone, IAEA, INDC(NDS)-0833, 2021). A site's number counts its element's sites in the structure's order.", "The gradients are those of the magnetic state, whose order, uneven filling of the orbitals or slight distortion can give a site a gradient or an asymmetry that the structure's symmetry forbids. Where it makes a site's atoms differ, the largest is given. An NQR line leaves out the hyperfine field of that order, which would split it.", "The remaining notes are on the crystal's structure and ground state.", "r²SCAN can give a metal moments that are too large, or that the real one lacks, and can choose the wrong order."], "caution": "The crystal's structure or ground state is in some doubt; see the notes after the results.", "values": {"sites": {"Sr1": {"Vzz_1e21_V_per_m2": -4.02, "asymmetry": 0.0, "isotope": "87Sr", "quadrupole_coupling_size_MHz": 29.6, "highest_NQR_line_MHz": 4.94}, "Sr2": {"Vzz_1e21_V_per_m2": -4.12, "asymmetry": 0.33, "isotope": "87Sr", "quadrupole_coupling_size_MHz": 30.4, "highest_NQR_line_MHz": 5.01}, "P": {"Vzz_1e21_V_per_m2": 0.33, "asymmetry": 0.31}, "O1": {"Vzz_1e21_V_per_m2": 22.2, "asymmetry": 0.0, "Vzz_axis": "along c (towards a neighbouring O)", "isotope": "17O", "quadrupole_coupling_size_MHz": 13.7, "highest_NQR_line_MHz": 4.11}, "O2": {"Vzz_1e21_V_per_m2": 8.13, "asymmetry": 0.2, "Vzz_axis": "at right angles to c (towards a neighbouring P)", "isotope": "17O", "quadrupole_coupling_size_MHz": 5.03, "highest_NQR_line_MHz": 1.5}, "O3": {"Vzz_1e21_V_per_m2": 7.7, "asymmetry": 0.08, "Vzz_axis": "at right angles to c (towards a neighbouring P)", "isotope": "17O", "quadrupole_coupling_size_MHz": 4.77, "highest_NQR_line_MHz": 1.43}, "O4": {"Vzz_1e21_V_per_m2": 7.75, "asymmetry": 0.16, "Vzz_axis": "towards a neighbouring P", "isotope": "17O", "quadrupole_coupling_size_MHz": 4.8, "highest_NQR_line_MHz": 1.43}}}, "structure": {"cell": {"a": 9.777, "c": 7.273}, "sites": [["Sr", "4f", "1/3", "2/3", 0.0001], ["Sr", "6h", 0.0121, 0.2553, 0.25], ["P", "6h", 0.4026, 0.3694, 0.25], ["O", "4e", 0, 0, 0.0908], ["O", "6h", 0.1477, 0.6673, 0.25], ["O", "6h", 0.5344, 0.1196, 0.25], ["O", "12i", 0.0866, 0.3492, 0.5782]], "relaxed_in": "r²SCAN", "starting_structure": "a calculated one from the Alexandria database"}, "ground_state": {"method": "r²SCAN", "program": "dft", "energy_above_hull_meV_per_atom": 0, "magnetic_order": "antiferromagnetic"}, "notes_on_the_results": {"notes": ["By Löwdin's projections, O1's p orbital along the axis of Vzz holds 1.10 electrons, and the two across it 1.67 each on average; O2's p orbital along the axis of Vzz holds 1.55 electrons, and the two across it 1.76 each on average; O4's p orbital along the axis of Vzz holds 1.56 electrons, and the two across it 1.76 each on average. These counts move charge from anions to cations, so they compare only between sites with like neighbours, and to about 0.03 electron. In our tests such counts followed large changes of a gradient, but not always those of about 10%.", "The remaining notes are on the crystal's structure and ground state.", "The crystal's O₂ or O₃ groups have unpaired electrons, which r²SCAN spreads into a band. The superoxides of K, Rb and Cs are really insulators (Kováčik et al., 2012, arXiv:1206.1423), and this crystal may well be one too."]}, "run_times": {"this_property": ["r²SCAN single point with electric field gradients (88 atoms, 48 k-points, spin-polarised): 8.5 min on 16 vCPUs (AMD EPYC).", "r²SCAN single point (88 atoms, 48 k-points, spin-polarised): 13 min on 16 vCPUs (AMD EPYC).", "Together these used 5.6 vCPU-hours."]}}